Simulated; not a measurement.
{"formula": "CoSi2", "space_group": "Fm-3m", "property": "relaxed structure and ground state", "method": {"name": "rVV10", "program": "VASP 6.6.1", "in_general": "The crystal is relaxed with density functional theory in VASP, a plane-wave PAW code, using rVV10, a nonlocal van der Waals functional, with spin. DFT starts from a learned potential's guess (PET-MAD or PET-OMat) where that lies near the starting structure, and from the starting structure too where the guess goes far. A few collinear magnetic orders are tried wherever a moment survives, and the relaxation keeps the starting symmetry unless such an order lowers it. All this is at 0 K, for perfectly ordered crystals, without zero-point energy, spin–orbit coupling or a Hubbard U. VASP gives the energies, forces and stresses, and our own optimiser moves the atoms and the cell, with the stress corrected for the finite cutoff."}, "structure": {"cell": {"a": 5.391}, "sites": [["Co", "4a", 0, 0, 0], ["Si", "8c", 0.25, 0.25, 0.25]], "relaxed_in": "rVV10", "starting_structure": "a measured one from the Crystallography Open Database", "before_relaxation": {"space_group": "Fm-3m", "cell": {"a": 5.365}, "sites": [["Co", "4a", 0, 0, 0], ["Si", "8c", 0.25, 0.25, 0.25]]}}, "values": {"volume_Å3_per_atom": 13.06, "density_g_per_cm3": 4.88, "formation_energy_eV_per_atom": -0.342, "band_gap_eV": 0.0, "magnetic_order": "none"}, "measured": ["Measured at an unlisted temperature: a = 5.365 Å (Comptes Rendus Hebdomadaires des Seances de l'Academie des Sciences 231, 626, 1950; COD 1008148). The relaxed volume is 1.5% larger."], "notes_on_the_results": {"notes": ["Relaxed CoSi₂: space group Fm-3m, 3 atoms in the primitive cell, 13.06 Å³ per atom, 4.88 g/cm³", "Neighbours: Co has 8 Si at 2.33 Å [cube]. Si has 4 Co at 2.33 Å and 6 Si at 2.70 Å. The shortest Co–Co distance is 3.81 Å.", "Formation energy: −0.342 eV per atom, from ferromagnetic hcp Co (space group P6_3/mmc) and Si (space group Fd-3m).", "Magnetism: no moments. No lower state came from starting with parallel spins.", "Band gap (rVV10): none, so it is a metal. The density of states at the Fermi level, averaged over about 0.1 eV, is 0.36 per eV per atom."]}, "run_times": {"this_calculation": ["VASP, rVV10 single point, 4 runs (3 atoms, light settings): from 14 s (5×5×5 k-mesh, spin-polarised) to 22 s (9×9×9 k-mesh, spin-polarised) on 16 vCPUs (AMD EPYC), summing to 71 s.", "The learned potential PET-OMat, finite-difference Hessian to precondition DFT's relaxation, 2 runs (3 atoms): 8 to 9 s each on 4 vCPUs (AMD EPYC).", "VASP, rVV10 relaxation, 2 runs (3 atoms, 3 steps): 33 s (8×8×8 k-mesh) and 63 s (14×14×14 k-mesh) on 16 vCPUs (AMD EPYC).", "VASP, rVV10 single point with band energies (3 atoms, 10×10×10 k-mesh, bands at 108 k-points): 31 s on 16 vCPUs (AMD EPYC).", "Together these used 54 vCPU-minutes."]}}